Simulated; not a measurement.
{"series": "A metal's adatom takes a ligand from the terrace and desorbs (the metal and its face: Ta on Ta(110); the atoms of that element that it already has: 2; its other ligands, which are O atoms: 0; the atoms of that element on the cell's terrace: 4)", "what_changes": "the element that it takes", "about": "These values are gathered from the members' own records, and the series may have further members that aren't given here. A pair of members is compared in the methods that have both. The methods disagree on it if two put it in opposite orders, each by more than any stated margin, and it's otherwise too close to tell if one is within that margin. Signs are counted likewise. A percentage is null where the mean size is within the margin. Agreement between methods doesn't show that they're right.", "quantities": [{"quantity": "the barrier to the ligand's uptake, from the lowest earlier minimum, in eV", "methods_and_checks": ["Plane-wave PAW DFT on slabs in the DFT code, with no zero-point terms. A learned potential proposed the structures, r²SCAN+rVV10 converged them, and any other method is a single point on those. This sort of step hasn't been checked against measurements. In a related check of 14 measured bonds of H, O, Cl and I atoms to metals, r²SCAN+rVV10 overbound by a mean 12% (28% in the four with a halogen), where RPBE erred by 5%. RPBE has no dispersion term, so can put a state that dispersion binds, as it does a large adsorbed molecule, far too high. The methods' agreement is therefore also counted without it. Each member's path starts from just one arrangement. So a difference of several tenths of an eV, or as much as a barrier itself, may only reflect the side from which the ligand comes, or a missed path."], "members": [{"member": "F", "note": "Its own record lists a doubt. It counts from a form of the surface 0.10 eV below the prepared one. The barrier counts from before a move of 2.5 Å to the path's start, whose own saddle wasn't located. Its path ends 0.30 eV above the lowest adsorbed product found. ", "r²SCAN+rVV10": 1.15, "rev-vdW-DF2": 1.06, "RPBE": 1.05}, {"member": "Cl", "note": "Another ligand's bond also changes on the way, so the path isn't that of this uptake alone. It counts from a form of the surface 0.24 eV below the prepared one."}, {"member": "Br", "note": "Its own record lists a doubt. Its path ends 0.33 eV above the lowest adsorbed product found.", "r²SCAN+rVV10": 0.65, "rev-vdW-DF2": 0.71, "RPBE": 1.07}], "agreement": {"margin": 0.03, "all methods but RPBE": {"on_each_member's_sign": {"agree": 2, "disagree": 0}, "on_each_pair's_order": {"agree": 1, "disagree": 0}}, "all methods": {"on_each_member's_sign": {"agree": 2, "disagree": 0}, "on_each_pair's_order": {"agree": 0, "disagree": 0, "too_close_to_tell": 1}}, "rev-vdW-DF2 against r²SCAN+rVV10": {"on_each_member's_sign": {"agree": 2, "disagree": 0}, "on_each_pair's_order": {"agree": 1, "disagree": 0}, "mean_difference": -0.015, "mean_absolute_difference_as_percent_of_the_mean_size": 8.3, "mean_absolute_difference_in_changes_between_members_as_percent_of_their_mean_size": 30.0}, "RPBE against r²SCAN+rVV10": {"on_each_member's_sign": {"agree": 2, "disagree": 0}, "on_each_pair's_order": {"agree": 0, "disagree": 0, "too_close_to_tell": 1}, "mean_difference": 0.16, "mean_absolute_difference_as_percent_of_the_mean_size": 28.9, "mean_absolute_difference_in_changes_between_members_as_percent_of_their_mean_size": 104.0}}}, {"quantity": "the reaction energy of the ligand's uptake, to the lowest adsorbed product found, in eV", "methods_and_checks": ["Plane-wave PAW DFT on slabs in the DFT code, with no zero-point terms. A learned potential proposed the structures, r²SCAN+rVV10 converged them, and any other method is a single point on those. This sort of step hasn't been checked against measurements. In a related check of 14 measured bonds of H, O, Cl and I atoms to metals, r²SCAN+rVV10 overbound by a mean 12% (28% in the four with a halogen), where RPBE erred by 5%. RPBE has no dispersion term, so can put a state that dispersion binds, as it does a large adsorbed molecule, far too high. The methods' agreement is therefore also counted without it."], "members": [{"member": "F", "note": "Its own record lists a doubt. It counts from a form of the surface 0.10 eV below the prepared one.", "r²SCAN+rVV10": 0.78, "rev-vdW-DF2": 0.61, "RPBE": 0.37}, {"member": "Cl", "note": "Its own record lists a doubt. It counts from a form of the surface 0.24 eV below the prepared one.", "r²SCAN+rVV10": 0.42, "rev-vdW-DF2": 0.46, "RPBE": 0.73}, {"member": "Br", "note": "Its own record lists a doubt.", "r²SCAN+rVV10": 0.26, "rev-vdW-DF2": 0.32, "RPBE": 0.58}], "agreement": {"margin": 0.03, "all methods but RPBE": {"on_each_member's_sign": {"agree": 3, "disagree": 0}, "on_each_pair's_order": {"agree": 3, "disagree": 0}}, "all methods": {"on_each_member's_sign": {"agree": 3, "disagree": 0}, "on_each_pair's_order": {"agree": 1, "disagree": 2}}, "rev-vdW-DF2 against r²SCAN+rVV10": {"on_each_member's_sign": {"agree": 3, "disagree": 0}, "on_each_pair's_order": {"agree": 3, "disagree": 0}, "mean_difference": -0.0233, "mean_absolute_difference_as_percent_of_the_mean_size": 18.5, "mean_absolute_difference_in_changes_between_members_as_percent_of_their_mean_size": 44.2}, "RPBE against r²SCAN+rVV10": {"on_each_member's_sign": {"agree": 3, "disagree": 0}, "on_each_pair's_order": {"agree": 1, "disagree": 2}, "mean_difference": 0.0733, "mean_absolute_difference_as_percent_of_the_mean_size": 71.2, "mean_absolute_difference_in_changes_between_members_as_percent_of_their_mean_size": 140.4}}}, {"quantity": "the desorption energy of the lowest adsorbed product found, in eV", "methods_and_checks": ["Plane-wave PAW DFT on slabs in the DFT code, with no zero-point terms. A learned potential proposed the structures, r²SCAN+rVV10 converged them, and any other method is a single point on those. This sort of step hasn't been checked against measurements. In a related check of 14 measured bonds of H, O, Cl and I atoms to metals, r²SCAN+rVV10 overbound by a mean 12% (28% in the four with a halogen), where RPBE erred by 5%. RPBE has no dispersion term, so can put a state that dispersion binds, as it does a large adsorbed molecule, far too high. The methods' agreement is therefore also counted without it."], "members": [{"member": "F", "note": "Its own record lists a doubt.", "r²SCAN+rVV10": 3.97, "rev-vdW-DF2": 3.47, "RPBE": 2.58}, {"member": "Cl", "note": "Its own record lists a doubt.", "r²SCAN+rVV10": 5.3, "rev-vdW-DF2": 4.96, "RPBE": 3.13}, {"member": "Br", "note": "Its own record lists a doubt.", "r²SCAN+rVV10": 5.62, "rev-vdW-DF2": 5.32, "RPBE": 3.31}], "agreement": {"margin": 0.03, "all methods but RPBE": {"on_each_member's_sign": {"agree": 3, "disagree": 0}, "on_each_pair's_order": {"agree": 3, "disagree": 0}}, "all methods": {"on_each_member's_sign": {"agree": 3, "disagree": 0}, "on_each_pair's_order": {"agree": 3, "disagree": 0}}, "rev-vdW-DF2 against r²SCAN+rVV10": {"on_each_member's_sign": {"agree": 3, "disagree": 0}, "on_each_pair's_order": {"agree": 3, "disagree": 0}, "mean_difference": -0.38, "mean_absolute_difference_as_percent_of_the_mean_size": 7.7, "mean_absolute_difference_in_changes_between_members_as_percent_of_their_mean_size": 12.1}, "RPBE against r²SCAN+rVV10": {"on_each_member's_sign": {"agree": 3, "disagree": 0}, "on_each_pair's_order": {"agree": 3, "disagree": 0}, "mean_difference": -1.96, "mean_absolute_difference_as_percent_of_the_mean_size": 39.4, "mean_absolute_difference_in_changes_between_members_as_percent_of_their_mean_size": 55.8}}}, {"quantity": "the reaction energy, to the product in the gas, in eV", "methods_and_checks": ["Plane-wave PAW DFT on slabs in the DFT code, with no zero-point terms. A learned potential proposed the structures, r²SCAN+rVV10 converged them, and any other method is a single point on those. This sort of step hasn't been checked against measurements. In a related check of 14 measured bonds of H, O, Cl and I atoms to metals, r²SCAN+rVV10 overbound by a mean 12% (28% in the four with a halogen), where RPBE erred by 5%. RPBE has no dispersion term, so can put a state that dispersion binds, as it does a large adsorbed molecule, far too high. The methods' agreement is therefore also counted without it."], "members": [{"member": "F", "note": "Its own record lists a doubt. It counts from a form of the surface 0.10 eV below the prepared one.", "r²SCAN+rVV10": 4.75, "rev-vdW-DF2": 4.08, "RPBE": 2.95}, {"member": "Cl", "note": "Its own record lists a doubt. It counts from a form of the surface 0.24 eV below the prepared one.", "r²SCAN+rVV10": 5.72, "rev-vdW-DF2": 5.42, "RPBE": 3.86}, {"member": "Br", "note": "Its own record lists a doubt.", "r²SCAN+rVV10": 5.87, "rev-vdW-DF2": 5.64, "RPBE": 3.89}], "agreement": {"margin": 0.03, "all methods but RPBE": {"on_each_member's_sign": {"agree": 3, "disagree": 0}, "on_each_pair's_order": {"agree": 3, "disagree": 0}}, "all methods": {"on_each_member's_sign": {"agree": 3, "disagree": 0}, "on_each_pair's_order": {"agree": 2, "disagree": 0, "too_close_to_tell": 1}}, "rev-vdW-DF2 against r²SCAN+rVV10": {"on_each_member's_sign": {"agree": 3, "disagree": 0}, "on_each_pair's_order": {"agree": 3, "disagree": 0}, "mean_difference": -0.4, "mean_absolute_difference_as_percent_of_the_mean_size": 7.3, "mean_absolute_difference_in_changes_between_members_as_percent_of_their_mean_size": 39.3}, "RPBE against r²SCAN+rVV10": {"on_each_member's_sign": {"agree": 3, "disagree": 0}, "on_each_pair's_order": {"agree": 2, "disagree": 0, "too_close_to_tell": 1}, "mean_difference": -1.88, "mean_absolute_difference_as_percent_of_the_mean_size": 34.5, "mean_absolute_difference_in_changes_between_members_as_percent_of_their_mean_size": 16.1}}}]}